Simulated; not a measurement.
{"material": "amorphous SiO₂/largely crystalline HfO₂ with an oxide layer of 50% Sc and 50% Tc", "family": "dipole layers between amorphous silica and largely crystalline hafnia", "design": {"dopant": "Sc", "codopant": "Tc", "share": 50}, "added_cations_1e14_per_cm2": {"Sc": 3.63, "Tc": 3.63}, "method": "Learned potentials made this structure. NEP89 quenched the two films, and PET-MAD relaxed them, and then, with every mass set to 25 u, melted the middle of the stack at 5000 K, held it at 3200 K for 4.5 ps, cooled it to 1400 K in 9 ps and then to 100 K, and relaxed it. r²SCAN at 500 eV (PAW, Γ point, dipole correction) then relaxed it for up to 12 steps, towards 0.12 eV/Å. Atoms tagged 0 stayed where the potentials put them, and those tagged 2 moved as one body. The undoped stacks' and crystalline oxides' values were calculated beforehand in the DFT code, with the same PAW files. A threshold shift is the vacuum step of a blank, which is the same stack with a layer of HfO₂, less this stack's. In trials with Tc alone, no chain of bonds joined the silica to the hafnia in 8 of 11 cells. The shift of such a cell is that of two separate faces with the oxide between them, and not of a bonded gate stack.", "check_against_measurements": "This method missed its check: for six elements, differences between mean shifts were 0.32 V off, where 0.25 was allowed and predicting no change gives 0.44. That supports a large change's direction, and not its size. The other quantities are unchecked. Measured with Sc alone, in other stacks: −0.05 V for a whole film of its oxide, with fixed charge taken out (Adachi et al., ECS Transactions 11(4), 157, 2007). No measured shift was compared for Tc.", "limits": "There is no silicon channel, gate metal or fixed charge, and the layer was put at the interface by hand. The potentials have no explicit long-range electrostatics. PET-MAD's energies favour large dipoles more than r²SCAN's do, so it probably exaggerates differences between layers. The slab's free faces can set its gap. The melt's height is fixed by an assumed volume for each oxide, which the added thickness mostly repeats.", "note": "This is one small glass. Its step scatters from glass to glass by 0.6 to 1.2 V, depending on the layer, so only the mean of many is a prediction. A state's shares are as the DFT code divides it among the atoms, and another division would give other shares.", "zero_of_the_shifts": "The blank only adds HfO₂ to HfO₂, which should shift nothing, yet its vacuum step lies 0.26 ± 0.05 V from that of the stack with no layer, for an unknown cause. So the zero of these shifts is unsure by about that much, and those from the blank were mostly more negative than the measured ones. This layer's mean shift is negative from the blank and positive from the stack with no layer, so the calculation doesn't show which way it moves a threshold.", "threshold_shift_of_all_cells_V": {"mean": -0.241, "standard_error": 0.084, "cells": 105, "mean_from_the_stack_with_no_layer": 0.039}, "r2SCAN": {"vacuum_step_hafnia_less_silica_eV": -2.895, "slab_gap_eV": 0.712, "highest_filled_state_shares": {"O": 0.94, "Si": 0.06, "Hf": 0.0, "Tc": 0.0, "Sc": 0.0}, "lowest_empty_state_shares": {"O": 0.49, "Si": 0.0, "Hf": 0.01, "Tc": 0.49, "Sc": 0.01}, "threshold_shift_V": 2.147, "largest_force_left_eV_per_angstrom": 0.143, "dopants": {"Sc": {"effective_coordination_number": 4.51, "oxygen_bond_angstrom": 2.049, "share_of_its_oxygens_on_Si": 0.24, "share_of_its_oxygens_on_Hf": 0.59}, "Tc": {"effective_coordination_number": 3.91, "oxygen_bond_angstrom": 1.711, "share_of_its_oxygens_on_Si": 0.06, "share_of_its_oxygens_on_Hf": 0.25}}, "Si_O_Si_bridges": 46, "oxygens_on_one_Si": 5, "O_O_bonds": 0}, "structure_from_the_learned_potentials": {"cell_angstrom": [10.5, 10.5, 31.0], "elements": "O Si Si O Si Si O O O O O O O O Si Si O Si O O Si O Si O O O O O O O O O Si Si Si Si O Si O O O O O O O O O Si Si Si O O Si O Si Si Si O O Si O Si O O O O O O O O Si O O O O Hf O Hf Hf O O Hf O O Hf O O O O O O O O O Hf O O O O Hf Hf O Hf Hf Hf O O Hf O Hf O O Hf Hf Hf O Hf O Hf Hf O Hf O O O O O O O O O O O O Hf O O Hf O O Hf Hf O O O O Tc O O O O O O O Sc O O Tc O O O O O O O O Tc Tc O Sc Sc Sc", "tags": "0011110101001001111010101000011110000011100111111000010001011110000010012121122121112112222211121212122112222122222112121111111221211112222112121111111111111111111111111111", "positions_angstrom": [[3.792, 8.636, 7.883], [7.759, 6.128, 6.15], [9.387, 1.066, 9.566], [5.554, 9.296, 12.566], [0.031, 8.719, 9.145], [2.098, 9.569, 11.27], [2.529, 9.743, 5.954], [3.927, 5.134, 10.028], [0.84, 8.974, 7.757], [9.714, 7.317, 9.242], [9.82, 1.981, 8.285], [0.315, 0.647, 6.265], [1.104, 8.698, 10.35], [5.934, 2.507, 5.859], [5.158, 8.145, 8.624], [5.951, 0.355, 12.303], [8.154, 3.159, 11.879], [3.192, 1.258, 9.264], [5.201, 1.375, 13.355], [5.305, 6.587, 8.242], [0.652, 1.379, 12.17], [7.894, 6.068, 7.761], [5.239, 5.116, 12.622], [7.062, 10.428, 5.814], [6.379, 3.182, 9.864], [6.581, 5.103, 5.702], [7.075, 1.338, 8.011], [5.059, 8.904, 5.576], [7.426, 7.683, 5.741], [5.092, 8.207, 10.238], [3.102, 8.514, 11.972], [5.64, 0.763, 10.785], [7.412, 4.053, 10.739], [0.003, 4.905, 6.288], [1.467, 10.311, 7.038], [2.9, 5.617, 6.083], [6.392, 8.9, 7.881], [5.436, 4.038, 6.167], [3.881, 4.121, 12.232], [4.818, 6.698, 12.559], [7.925, 1.258, 10.145], [0.161, 3.307, 6.135], [8.515, 2.015, 5.962], [6.459, 5.076, 11.565], [1.237, 10.381, 12.392], [10.495, 1.492, 10.709], [2.829, 2.728, 9.96], [8.282, 1.96, 12.93], [6.31, 1.558, 9.457], [7.073, 1.446, 6.393], [10.377, 5.223, 7.887], [4.625, 1.343, 8.591], [3.629, 8.592, 6.247], [8.581, 4.926, 9.96], [6.535, 8.962, 6.242], [9.963, 1.967, 6.665], [4.356, 5.309, 8.506], [1.759, 2.484, 12.522], [9.2, 5.596, 5.567], [3.021, 4.049, 10.819], [2.949, 0.15, 10.435], [4.674, 8.148, 11.821], [9.541, 9.973, 9.275], [1.372, 5.433, 5.615], [4.016, 4.548, 5.496], [2.956, 5.472, 7.708], [5.168, 4.098, 7.782], [2.117, 0.875, 8.112], [9.883, 1.635, 13.234], [3.246, 7.139, 5.675], [9.157, 5.873, 8.74], [7.53, 0.557, 12.695], [4.263, 7.482, 25.504], [7.868, 2.544, 14.414], [0.766, 10.296, 25.46], [7.686, 3.031, 19.936], [6.391, 7.076, 20.821], [0.765, 3.676, 23.97], [4.266, 8.928, 23.982], [6.559, 7.361, 18.332], [6.017, 5.091, 23.488], [2.368, 5.135, 21.373], [1.224, 6.362, 20.403], [6.0, 1.253, 16.385], [4.264, 3.675, 23.972], [9.666, 4.156, 19.455], [4.016, 6.306, 21.155], [6.017, 10.341, 23.498], [0.764, 5.042, 25.444], [7.763, 10.296, 25.459], [7.767, 5.043, 25.445], [2.515, 5.09, 23.489], [7.59, 4.021, 21.734], [1.132, 1.006, 21.14], [9.486, 0.773, 18.052], [7.762, 2.238, 25.5], [7.822, 7.561, 15.872], [7.762, 7.483, 25.503], [3.56, 6.52, 15.712], [6.014, 6.338, 25.074], [5.934, 10.416, 21.304], [4.263, 2.236, 25.503], [0.765, 8.93, 23.985], [4.399, 2.708, 20.184], [0.657, 2.702, 20.241], [2.516, 2.561, 23.687], [9.515, 7.815, 23.693], [7.765, 8.929, 23.983], [9.514, 10.342, 23.503], [5.934, 5.28, 21.443], [6.014, 7.815, 23.692], [2.514, 10.342, 23.5], [9.514, 6.336, 25.075], [9.513, 1.094, 25.084], [2.514, 6.338, 25.074], [0.747, 9.045, 21.796], [4.737, 7.805, 20.008], [0.765, 2.238, 25.499], [2.565, 10.101, 21.385], [6.014, 1.09, 25.081], [2.305, 4.651, 17.311], [9.699, 10.362, 21.323], [3.046, 0.269, 16.773], [9.698, 6.686, 18.222], [4.017, 1.027, 21.242], [0.811, 3.845, 21.879], [6.342, 1.659, 20.448], [9.514, 2.563, 23.689], [4.269, 10.294, 25.456], [4.055, 2.005, 18.377], [4.266, 5.042, 25.445], [5.4, 9.726, 19.404], [0.716, 1.901, 18.345], [8.205, 2.247, 18.151], [4.792, 0.303, 17.552], [9.515, 5.09, 23.487], [6.013, 2.562, 23.688], [7.763, 3.677, 23.97], [2.515, 7.816, 23.692], [4.293, 3.904, 21.884], [5.763, 2.491, 14.864], [2.514, 1.093, 25.082], [7.797, 9.688, 21.652], [0.765, 7.482, 25.504], [9.245, 1.701, 20.533], [5.872, 4.099, 19.748], [9.233, 5.061, 17.965], [1.604, 7.418, 17.521], [2.518, 3.607, 19.964], [5.465, 8.997, 16.482], [10.035, 9.685, 19.436], [10.01, 4.505, 13.269], [9.865, 4.387, 16.51], [2.702, 8.84, 19.814], [0.883, 8.021, 19.516], [1.304, 2.731, 15.309], [5.561, 4.417, 14.033], [6.996, 8.408, 17.062], [7.937, 9.742, 17.664], [0.257, 7.004, 12.513], [4.409, 9.029, 21.813], [2.012, 5.33, 13.861], [7.556, 4.991, 17.89], [1.561, 4.839, 11.116], [9.834, 0.827, 16.183], [3.887, 2.792, 15.554], [0.779, 5.432, 12.656], [2.865, 6.266, 17.211], [4.077, 6.58, 18.439], [2.73, 3.288, 14.046], [2.407, 2.108, 16.941], [9.867, 2.474, 15.249]]}, "structure_after_r2SCAN": {"cell_angstrom": [10.5, 10.5, 31.0], "elements": "O Si Si O Si Si O O O O O O O O Si Si O Si O O Si O Si O O O O O O O O O Si Si Si Si O Si O O O O O O O O O Si Si Si O O Si O Si Si Si O O Si O Si O O O O O O O O Si O O O O Hf O Hf Hf O O Hf O O Hf O O O O O O O O O Hf O O O O Hf Hf O Hf Hf Hf O O Hf O Hf O O Hf Hf Hf O Hf O Hf Hf O Hf O O O O O O O O O O O O Hf O O Hf O O Hf Hf O O O O Tc O O O O O O O Sc O O Tc O O O O O O O O Tc Tc O Sc Sc Sc", "tags": "0011110101001001111010101000011110000011100111111000010001011110000010012121122121112112222211121212122112222122222112121111111221211112222112121111111111111111111111111111", "positions_angstrom": [[3.792, 8.636, 7.883], [7.759, 6.128, 6.15], [9.394, 1.076, 9.569], [5.534, 9.378, 12.578], [0.039, 8.714, 9.145], [2.1, 9.573, 11.256], [2.529, 9.743, 5.954], [3.94, 5.155, 10.036], [0.84, 8.974, 7.757], [9.711, 7.32, 9.248], [9.82, 1.981, 8.285], [0.315, 0.647, 6.265], [1.121, 8.681, 10.349], [5.934, 2.507, 5.859], [5.158, 8.145, 8.624], [5.955, 0.433, 12.332], [8.186, 3.193, 11.866], [3.193, 1.26, 9.257], [5.259, 1.462, 13.43], [5.305, 6.587, 8.242], [0.682, 1.4, 12.15], [7.894, 6.068, 7.761], [5.271, 5.189, 12.6], [7.062, 10.428, 5.814], [6.4, 3.21, 9.851], [6.581, 5.103, 5.702], [7.075, 1.338, 8.011], [5.059, 8.904, 5.576], [7.426, 7.683, 5.741], [5.111, 8.254, 10.24], [3.109, 8.538, 11.976], [5.629, 0.871, 10.83], [7.434, 4.074, 10.723], [0.003, 4.905, 6.288], [1.467, 10.311, 7.038], [2.9, 5.617, 6.083], [6.392, 8.9, 7.881], [5.436, 4.038, 6.167], [3.927, 4.158, 12.232], [4.858, 6.761, 12.55], [7.931, 1.267, 10.152], [0.161, 3.307, 6.135], [8.515, 2.015, 5.962], [6.487, 5.101, 11.557], [1.241, 10.396, 12.376], [10.515, 1.537, 10.7], [2.845, 2.73, 9.984], [8.316, 1.994, 12.909], [6.312, 1.583, 9.45], [7.073, 1.446, 6.393], [10.377, 5.223, 7.887], [4.625, 1.343, 8.591], [3.629, 8.592, 6.247], [8.61, 4.938, 9.972], [6.535, 8.962, 6.242], [9.963, 1.967, 6.665], [4.356, 5.309, 8.506], [1.781, 2.502, 12.565], [9.2, 5.596, 5.567], [3.06, 4.057, 10.818], [2.954, 0.16, 10.436], [4.687, 8.215, 11.814], [9.569, 9.98, 9.317], [1.372, 5.433, 5.615], [4.016, 4.548, 5.496], [2.956, 5.472, 7.708], [5.168, 4.098, 7.782], [2.117, 0.875, 8.112], [9.914, 1.662, 13.214], [3.246, 7.139, 5.675], [9.157, 5.873, 8.74], [7.542, 0.6, 12.717], [4.378, 7.986, 25.565], [7.927, 2.632, 14.379], [0.88, 10.8, 25.52], [7.796, 3.479, 19.988], [6.452, 7.552, 20.855], [0.88, 4.18, 24.03], [4.38, 9.432, 24.043], [6.688, 7.696, 18.303], [6.132, 5.595, 23.549], [2.451, 5.578, 21.41], [1.275, 6.819, 20.501], [6.202, 1.649, 16.546], [4.379, 4.179, 24.033], [9.812, 4.597, 19.37], [4.093, 6.699, 20.994], [6.132, 10.845, 23.559], [0.879, 5.545, 25.506], [7.877, 10.799, 25.52], [7.882, 5.546, 25.506], [2.63, 5.594, 23.55], [7.688, 4.515, 21.762], [1.247, 1.503, 21.194], [9.632, 1.074, 18.04], [7.877, 2.742, 25.561], [7.848, 7.717, 15.781], [7.877, 7.986, 25.564], [2.957, 7.83, 15.537], [6.129, 6.841, 25.136], [6.057, 10.886, 21.368], [4.378, 2.74, 25.564], [0.88, 9.433, 24.046], [4.49, 3.178, 20.185], [0.759, 3.167, 20.248], [2.63, 3.065, 23.748], [9.63, 8.319, 23.754], [7.879, 9.432, 24.044], [9.628, 10.845, 23.564], [6.028, 5.746, 21.469], [6.129, 8.318, 23.753], [2.629, 10.846, 23.561], [9.629, 6.84, 25.136], [9.628, 1.598, 25.145], [2.629, 6.841, 25.136], [0.853, 9.56, 21.87], [4.798, 8.29, 20.018], [0.879, 2.742, 25.56], [2.702, 10.659, 21.483], [6.129, 1.594, 25.142], [2.098, 5.828, 17.19], [9.784, 10.935, 21.432], [3.235, 0.415, 16.878], [9.706, 6.918, 17.803], [4.164, 1.53, 21.326], [0.935, 4.28, 21.924], [6.455, 2.118, 20.482], [9.628, 3.066, 23.75], [4.383, 10.798, 25.517], [4.093, 2.307, 18.447], [4.38, 5.545, 25.506], [5.578, 10.172, 19.467], [0.856, 2.194, 18.426], [8.388, 2.541, 18.286], [4.976, 0.649, 17.648], [9.63, 5.594, 23.548], [6.128, 3.066, 23.749], [7.878, 4.181, 24.031], [2.63, 8.32, 23.753], [4.396, 4.369, 21.93], [5.861, 2.651, 14.877], [2.629, 1.596, 25.143], [7.907, 10.189, 21.76], [0.879, 7.986, 25.564], [9.352, 2.288, 20.77], [5.966, 4.551, 19.778], [9.284, 5.29, 17.799], [1.36, 8.442, 17.771], [2.617, 4.087, 19.967], [5.726, 9.436, 16.458], [10.052, 10.169, 19.595], [10.098, 4.498, 13.325], [9.851, 4.521, 16.373], [2.806, 9.361, 19.969], [0.958, 8.6, 19.877], [1.416, 2.977, 15.35], [5.58, 4.536, 14.043], [7.182, 8.664, 16.994], [8.259, 9.912, 17.558], [0.266, 7.009, 12.521], [4.53, 9.505, 21.875], [2.102, 5.415, 13.846], [7.605, 5.2, 17.849], [1.591, 4.851, 11.144], [10.021, 1.136, 16.189], [3.963, 2.879, 15.582], [0.839, 5.46, 12.682], [2.62, 7.436, 17.123], [4.046, 7.635, 18.156], [2.847, 3.335, 14.032], [2.48, 2.199, 16.945], [9.99, 2.7, 15.106]]}, "run_times": ["melt and quench of 2 cells with the learned potential PET-MAD, 64 runs (172 atoms): 2,296 to 7,483 s each on 4 vCPUs (AMD EPYC, Intel Xeon).", "r²SCAN relaxation, 128 runs (172 atoms): 174 to 1,281 s each on 16 vCPUs (AMD EPYC, Intel Xeon).", "HSE06 single point, 4 runs (172 atoms): 741 to 2,002 s each on 16 vCPUs (AMD EPYC, Intel Xeon)."]}